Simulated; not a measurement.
{"series": "cyclo[C(C)CCHCHCHCH]* → CCHCHCHCHCC*, on the clean faces of conductors", "what_changes": "the face", "about": "These values are gathered from the members' own records, and the series may have further members that aren't given here. A pair of members is compared in the methods that have both. The methods disagree on it if two put it in opposite orders, each by more than any stated margin, and it's otherwise too close to tell if one is within that margin. Signs are counted likewise. A percentage is null where the mean size is within the margin. Agreement between methods doesn't show that they're right.", "quantities": [{"quantity": "the reaction's energy, in eV", "methods_and_checks": ["Plane-wave PAW DFT. rev-vdW-DF2 made the structures and vibrations, from starts that learned potentials proposed, and r²SCAN+rVV10, optB88-vdW and RPBE are single points on those structures. optB88-vdW is close kin to rev-vdW-DF2, so their agreement shows little, and RPBE has no dispersion, so it binds large fragments too weakly. A star marks what is adsorbed. Each fragment is alone in its cell on a clean face, where a film that grows is crowded and rough. Energies are electronic, with no zero-point energy unless they say so. Against 9 binding energies of H, O and small molecules on Ru, Rh and Ir, derived from measurements, the mean absolute error was 0.33 eV (29% of the mean size) in rev-vdW-DF2, 0.49 (43%) in r²SCAN+rVV10, 0.33 (29%) in optB88-vdW and 0.29 (25%) in RPBE. In rev-vdW-DF2, all of them were too strong. RPBE's error is mostly that of NH₃ and two alkanes, which it binds too weakly or not at all. In rev-vdW-DF2, 7 differences between them of over 0.2 eV (0.61 on average) were 25% off, and 100% had the right sign. So rev-vdW-DF2 missed our pass mark (0.2 eV and 25%, with differences under 50% off and 85% right in sign). Trends between faces are barely tested. No measured case had a halogen, a precursor or a large ligand, or was on Mo or a compound."], "members": [{"member": "Mo(110)", "rev-vdW-DF2": -0.69, "r²SCAN+rVV10": -0.86, "optB88-vdW": -0.68, "RPBE": -0.73}, {"member": "Ru(10-15)", "rev-vdW-DF2": 0.28, "r²SCAN+rVV10": 0.33, "optB88-vdW": 0.26, "RPBE": 0.01}], "agreement": {"margin": 0.05, "all methods but RPBE": {"on_each_member's_sign": {"agree": 2, "disagree": 0}, "on_each_pair's_order": {"agree": 1, "disagree": 0}}, "all methods": {"on_each_member's_sign": {"agree": 1, "disagree": 0, "too_close_to_tell": 1}, "on_each_pair's_order": {"agree": 1, "disagree": 0}}, "r²SCAN+rVV10 against rev-vdW-DF2": {"on_each_member's_sign": {"agree": 2, "disagree": 0}, "on_each_pair's_order": {"agree": 1, "disagree": 0}, "mean_difference": -0.06, "mean_absolute_difference_as_percent_of_the_mean_size": 22.7, "mean_absolute_difference_in_changes_between_members_as_percent_of_their_mean_size": 22.7}, "optB88-vdW against rev-vdW-DF2": {"on_each_member's_sign": {"agree": 2, "disagree": 0}, "on_each_pair's_order": {"agree": 1, "disagree": 0}, "mean_difference": -0.005, "mean_absolute_difference_as_percent_of_the_mean_size": 3.1, "mean_absolute_difference_in_changes_between_members_as_percent_of_their_mean_size": 3.1}, "RPBE against rev-vdW-DF2": {"on_each_member's_sign": {"agree": 1, "disagree": 0, "too_close_to_tell": 1}, "on_each_pair's_order": {"agree": 1, "disagree": 0}, "mean_difference": -0.155, "mean_absolute_difference_as_percent_of_the_mean_size": 32.0, "mean_absolute_difference_in_changes_between_members_as_percent_of_their_mean_size": 23.7}}}, {"quantity": "the barrier, as the rise from the reactants to the highest of them, the top and the products, in eV", "methods_and_checks": ["Plane-wave PAW DFT. rev-vdW-DF2 made the structures and vibrations, from starts that learned potentials proposed, and r²SCAN+rVV10, optB88-vdW and RPBE are single points on those structures. optB88-vdW is close kin to rev-vdW-DF2, so their agreement shows little, and RPBE has no dispersion, so it binds large fragments too weakly. A star marks what is adsorbed. Each fragment is alone in its cell on a clean face, where a film that grows is crowded and rough. Energies are electronic, with no zero-point energy unless they say so. Against 15 barriers of small molecules on Ru, Rh, Ir and NiAl, derived from measurements (three are those of functionals that match molecular beams, one of them RPBE), the mean absolute error was 0.41 eV (46% of the mean size) in rev-vdW-DF2, 0.50 (55%) in r²SCAN+rVV10, 0.35 (39%) in optB88-vdW and 0.16 (18%) in RPBE. On average rev-vdW-DF2 put the 7 from the gas 0.56 eV (77%) too low, the 5 splittings on the surface 0.29 eV (31%) too low and the 3 recombinations 0.28 eV (22%) too high. In rev-vdW-DF2, 29 differences between them of over 0.2 eV (0.87 on average) were 58% off, and 86% had the right sign. So rev-vdW-DF2 missed our pass mark (0.2 eV and 25%, with differences under 50% off and 85% right in sign). RPBE met it. Trends between faces are barely tested. No measured case had a halogen, a precursor or a large ligand, or was on Mo or a silicide."], "members": [{"member": "Mo(110)", "rev-vdW-DF2": 0.92, "r²SCAN+rVV10": 0.89, "optB88-vdW": 0.97, "RPBE": 0.92}, {"member": "Ru(10-15)", "rev-vdW-DF2": 0.82, "r²SCAN+rVV10": 0.84, "optB88-vdW": 0.86, "RPBE": 0.83}], "agreement": {"margin": 0.05, "all methods but RPBE": {"on_each_member's_sign": {"agree": 2, "disagree": 0}, "on_each_pair's_order": {"agree": 0, "disagree": 0, "too_close_to_tell": 1}}, "all methods": {"on_each_member's_sign": {"agree": 2, "disagree": 0}, "on_each_pair's_order": {"agree": 0, "disagree": 0, "too_close_to_tell": 1}}, "r²SCAN+rVV10 against rev-vdW-DF2": {"on_each_member's_sign": {"agree": 2, "disagree": 0}, "on_each_pair's_order": {"agree": 0, "disagree": 0, "too_close_to_tell": 1}, "mean_difference": -0.005, "mean_absolute_difference_as_percent_of_the_mean_size": 2.9, "mean_absolute_difference_in_changes_between_members_as_percent_of_their_mean_size": 50.0}, "optB88-vdW against rev-vdW-DF2": {"on_each_member's_sign": {"agree": 2, "disagree": 0}, "on_each_pair's_order": {"agree": 1, "disagree": 0}, "mean_difference": 0.045, "mean_absolute_difference_as_percent_of_the_mean_size": 5.2, "mean_absolute_difference_in_changes_between_members_as_percent_of_their_mean_size": 10.0}, "RPBE against rev-vdW-DF2": {"on_each_member's_sign": {"agree": 2, "disagree": 0}, "on_each_pair's_order": {"agree": 1, "disagree": 0}, "mean_difference": 0.005, "mean_absolute_difference_as_percent_of_the_mean_size": 0.6, "mean_absolute_difference_in_changes_between_members_as_percent_of_their_mean_size": 10.0}}}]}